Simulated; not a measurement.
{"formula": "RbNaRuO3", "space_group": "C2/c", "property": "refractive index and optical absorption", "method": {"name": "r²SCAN by independent particles, moved to HSE06's gap, without excitons, local fields, phonons or spin–orbit coupling", "program": "dft"}, "notes": ["The onsets share the error of HSE06's gap. In our tests on 13 compounds of Ru, Rh or Os without moments, to which it gave under 2.3 eV, HSE06's gap was always wider than the measured one, by 0.35 eV on average.", "Coordinates of k are in the reciprocal axes of the conventional cell."], "caution": "Some of these results are doubtful; see the notes after them.", "structure": {"cell": {"a": 5.756, "b": 11.107, "c": 5.748, "beta": 100.85}, "sites": [["Rb", "4e", 0, 0.2325, 0.25], ["Na", "4e", 0, 0.9221, 0.25], ["Ru", "4e", 0, 0.5484, 0.25], ["O", "4e", 0, 0.7149, 0.25], ["O", "8f", 0.21, 0.4652, 0.4872]], "relaxed_in": "r²SCAN", "starting_structure": "a calculated one from the Alexandria database"}, "values": {"refractive_index_at_long_wavelengths": 2.07, "electronic_permittivity": 4.28, "refractive_index_at_589_nm": 2.22, "refractive_index_at_589_nm_by_polarisation": {"along a": 1.93, "along b": 2.2, "perpendicular to the ab plane": 2.5}, "birefringence_at_long_wavelengths": 0.398, "birefringence_at_589_nm": 0.574, "abbe_number": null, "onset_of_direct_absorption_at_1_per_μm_eV": 2.48, "onset_above_band_gap_eV": 0.21, "onset_of_direct_absorption_at_10_per_μm_eV": 2.9, "direct_absorption_at_589_nm_per_μm": 0, "efficiency_of_an_ideal_solar_cell_0.5_μm_thick_by_direct_absorption_percent": 12.0}, "ground_state": {"method": "r²SCAN", "program": "dft", "energy_above_hull_meV_per_atom": 57, "magnetic_order": "none"}, "notes_on_the_results": {"notes": ["The shift to HSE06's gap, of 1.44 eV, is probably set by d or f levels. It would then be false for the other transitions, and this spectrum far from the real one.", "Every transition is moved up by 1.44 eV, which makes the least direct gap 2.36 eV, as in HSE06. The band gap in HSE06 is 2.27 eV, and without phonons nothing is absorbed between the two.", "The transition across r²SCAN's least direct gap, at a point near k = (0.23, 1, 0.05), is forbidden or nearly so: its Kane energy 2|p|²/m is under 0.01 eV. No transition at that point up to 3.0 eV higher has a mean Kane energy of 1 eV.", "Some polarisation reaches 1 per μm at 2.42 eV, and at 2.54 eV all of them do, a spread of 0.13 eV. The first polarisation lies at 10° from c and the last at 26° from a, 85° apart.", "Up to 9 eV, the mean ε₂, smoothed by 0.1 eV, has 6 peaks, of which the lowest in energy and the most prominent are 3.0 at 3.0 eV, 4.1 at 3.6 eV, 5.1 at 6.2 eV and 5.2 at 7.9 eV.", "The mean index rises by 0.2293 from 656 to 486 nm, for an Abbe number of 5.3, which doesn't count, since the crystal absorbs at or near those wavelengths.", "Sunlight (AM1.5G) offers 9.4 mA/cm² above the band gap of 2.27 eV, of which a film 500 nm thick on a mirror, with no reflection at its front, absorbs 6.7 by direct transitions. With only the radiative loss of a perfect absorber with that gap, a film's efficiency would be 12.0%. That is as uncertain as the absorption near the edge.", "The shift exceeds the gap that it corrects, so the strength of the absorption near the edge is uncertain.", "The remaining notes are on the crystal's structure and ground state.", "At its size, the gap in r²SCAN is typically 20 to 40% too narrow, by our tests, and can be under half the real one."], "on_the_method": {"known_error": "In our test on pyrite, in which so large a shift was set by d levels, this method put the edge of absorption over 1 eV too high."}}, "run_times": {"this_property": ["HSE06 single point with band energies (12 atoms, 90 k-points, bands at 6 k-points): 34 s on 16 vCPUs (Intel Xeon).", "r²SCAN single point with independent-particle optics (12 atoms, 192 k-points, 48-point k-mesh for the optics, 101 bands, k·p interpolation between the k-points): 75 s on 4 vCPUs (Intel Xeon).", "r²SCAN single point with independent-particle optics (12 atoms, 192 k-points, 1 k-point for the optics, 27 empty bands): 38 s on 4 vCPUs (Intel Xeon).", "Together these used 17 vCPU-minutes."]}}